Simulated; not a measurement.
{"formula": "AgSbO3", "space_group": "Fd-3m", "property": "the gap in a hybrid that is tuned to an exact condition in this crystal", "method": {"name": "an optimally tuned hybrid, starting from the crystal as relaxed in r²SCAN", "program": "Our DFT code; Quantum ESPRESSO 7.5 and the patched development version 8.0dev_s227 for the tuning; Wannier90 4.0.3", "run_in": "an optimally tuned hybrid with spin–orbit coupling", "in_general": "It is a PBE-based variant of Wing et al.'s hybrid (arXiv:2012.03278). Exact exchange has a share 1/ε∞ at long range. At short range it is tuned until removing an electron from a valence Wannier function costs its level's depth. Elements beyond Ni bring spin–orbit coupling. On 16 simple solids' measured cells, ours missed measured gaps by 0.13 eV on average, 0.4 at worst, allowing for omitted zero-point motion. Quantum ESPRESSO gives the energies, Wannier90 the function, pydefect the images' term and our DFT code the bands. Our own scripts find the share and the function's level and spread, and take spin–orbit coupling and off-mesh edges from a simpler hybrid.", "caveats": ["With r²SCAN's permittivity in place of a hybrid's, this version's gaps lay 0.1 eV under the published method's on average in 16 solids, and 0.3 eV under at most."]}, "notes": ["The crystal as relaxed in r²SCAN was calculated, with no atom moved, in a hybrid based on PBE whose share of exact exchange changes smoothly with the distance between electrons, from one value to another, and is half-way at 1.3 Å. That distance, set by a range parameter of 0.2 per bohr, is held fixed. Quantum ESPRESSO and Wannier90 tuned the share, and our DFT code gave the bands."], "caution": "Some of these results are doubtful; see the notes after them.", "values": {"band_gap_by_the_optimally_tuned_hybrid_in_eV": 3.73, "excess_of_the_least_direct_gap_over_the_band_gap_by_the_optimally_tuned_hybrid_in_eV": 0, "tuned_share_of_exact_exchange_at_short_range_in_%": 43.9, "spread_of_the_Wannier_function_that_it's_tuned_on_in_Å²": 0.67}, "structure": {"origin_choice": 2, "cell": {"a": 10.285}, "sites": [["Ag", "16c", 0, 0, 0], ["Sb", "16d", 0.5, 0.5, 0.5], ["O", "48f", 0.4257, 0.125, 0.125]], "relaxed_in": "r²SCAN", "starting_structure": "a measured one from the Crystallography Open Database"}, "notes_on_the_results": {"notes": ["At long range the share is 23.6%, the inverse of the electronic permittivity, which by perturbation theory in r²SCAN is 4.25.", "The share at short range was tuned on a Wannier function of the topmost isolated valence bands (14 per formula unit). Of the functions nearest to Ag, which make up 41% of the levels near the valence top, it had the highest mean level in a first trial. Its centre is at Ag, and its spread is 0.67 Å². The functions nearest to O make up 59%, and tuning on one of them could move the gap by a few tenths of an eV or more.", "In exact theory, taking an electron out of the highest filled level costs just that level's depth. A solid's bands are too spread out to show whether a hybrid obeys this, so it is asked of the function. In a cell of 80 atoms, with 0.47 eV added for the hole's periodic images, taking the electron out cost 0.74 eV more than the depth at a share of 29%, and 0.09 eV more than the depth at a share of 42%. A straight line through those gives the tuned share, 43.9%. An error of a tenth in the images' term would move that by 1.0 points.", "Band gap in the tuned hybrid, with spin–orbit coupling: 3.73 eV, direct, at Γ. Without the coupling the band gap is 3.82 eV, and indirect."]}, "run_times": {"this_calculation": ["Our DFT code, r²SCAN DFPT permittivity and Born charges with their ground state (20 atoms, 5×5×5 k-mesh, further k-points of its own for the field's response): 56 s on 16 vCPUs (AMD EPYC).", "pydefect, image-charge correction: 3 s on 4 vCPUs (AMD EPYC).", "Our DFT code, PBE-based global hybrid single point (20 atoms, 4×4×4 k-mesh): 41 s on 16 vCPUs (Intel Xeon).", "Our DFT code, PBE-based global hybrid single point with band energies (20 atoms, 4×4×4 k-mesh, bands at 1 k-point): 84 s on 16 vCPUs (Intel Xeon).", "Our DFT code, range-separated hybrid single point (20 atoms, 4×4×4 k-mesh): 44 s on 16 vCPUs (Intel Xeon).", "Our DFT code, PBE-based global hybrid+SOC single point (20 atoms, 4×4×4 k-mesh): 3.8 min on 32 vCPUs (AMD EPYC)."]}}